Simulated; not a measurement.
{"what": "the Al 2p and O 1s XPS lines at a defect", "defect": "Al in place of Ga", "passivant": "H", "place": "1.1 Å into the amorphous InGa₃Zn₂O₈ from interface 1, amorphous InGa₃Zn₂O₈ under amorphous HfO₂", "stack": "amorphous HfO₂ on amorphous InGa₃Zn₂O₈", "model": "The clean cell has 260 atoms and is 11.0 × 11.0 Å in the plane. It repeats 14 Å of amorphous InGa₃Zn₂O₈ and 12 Å of amorphous HfO₂, with no vacuum. The periodic stack has 14 Å of amorphous InGa₃Zn₂O₈ and 12 Å of amorphous HfO₂, with two abrupt interfaces and no hydrogen. Both glasses were melted and quenched together, with walls to keep their cations from mixing, on the learned potential NEP89, and then annealed on the learned potential PET-MAD, while a restraint kept the layers from polarising along the normal. This one was chosen from 8 that r²SCAN relaxed, by their energies, gaps, built-in fields and odd coordinations. It was quenched as InGaZnO₄, and Ga then replaced half of the In, evenly in depth and on the sites with fewer neighbours. r²SCAN aged it by keeping whichever of 601 local disturbances lowered it, and relaxed its atoms and its period at a fixed area. The glass rearranged on that replacement, with atoms moving by up to 2.3 Å, so a site may have other neighbours than in the InGaZnO₄ stack. It is one model of many possible local structures.", "method": "XPS binding energies by ΔSCF in VASP 6.6.1, with plane waves to 420 eV and PAW potentials, in the screened hybrid HSE06, the meta-GGA r²SCAN and the GGA PBEsol, each self-consistent. A binding energy is the total energy with one core electron taken from one atom, less the ground state's, with the atoms held. The valence electrons relax about the hole. The hole is spherical and has no spin, and the other core electrons are frozen, so there are no multiplets, spin–orbit splittings, satellites or widths. The structures were relaxed beforehand in our DFT code's HSE06. The runs have the one k-point (¼, ¼, ¼). The electron leaves the cell, and the hole's periodic images are removed by this study's own solution of Komsa and Pasquarello's model, with the layers' calculated optical permittivities. That leaves a lone hole at its nearest interface, with the thick layer on each side going on for ever, and with any layer of under 8.5 Å between them as it is. No layer has free carriers. The defect has the lowest form that a search found near its site, from starts that were built by rule or proposed by learned potentials. It's named as it was built, and its bonds show what it became. Only a few of the added and near atoms have a hole. Most near ones were picked for a bond to an added atom or for the largest change of their potential in our DFT code, so they aren't typical. Each charge has the spin that a search for lower electronic states found in our DFT code, and keeps it with the hole. Of the charges that stayed at the defect, those given are up to three that HSE06 has lowest as the Fermi level crosses the upper half of the gap of amorphous InGa₃Zn₂O₈, with the one at its top, and the neutral one of a bare O vacancy. None under −4 was tried, and those over +4 only for some impurities and added protons. The defect's own images are removed by that model too, with static permittivities, and its cell is lined up with the clean stack at the far atoms. The PAW files are Al_GW, Ga_d, H, Hf_sv_GW, In_d, O and Zn. VASP's warning from BRMIX comes once, as a charged cell's run starts from neutral atoms' densities, and is harmless there. Where mixing didn't settle, a run went on by direct minimisation, and any error from FEXCP is that first try's.", "known_errors": "Against measurements, this study's HSE06 values (r²SCAN's at metals) were off on average by 0.32 eV (28.4%) in 55 shifts of atoms at interfaces or defects (with the right sign in 50 of the 51 of 0.3 eV or more), 0.33 eV (12.1%) in 16 shifts between layers (with the right sign in 16 of the 16 of 0.3 eV or more) and 0.42 eV (42% of a typical shift of 1 eV) in 38 lines counted from another element's or from a metal's Fermi level. Our marks are 25% with nine right signs in ten for each of the first two groups, and 0.5 eV for the third. By those, the first misses. Without GeO₂'s values, whose miss led us to change Ge's PAW file, the first group was 0.29 eV (26.6%) off, and the first misses. 49 more measured values have no calculated one. A measured peak's assignment to a bonding is itself often inferred, and some were measured on another shell, as Ga's and Ge's 3d. Of the shifts in the first two groups, O's 12 were 0.50 eV (32.1%) off. As a test of the frozen core, HSE06's shifts between gas molecules were set against all-electron ΔSCF in PySCF: Al 2p was, on average over 2 shifts, 0.15 eV (12%) off; O 1s was, on average over 15 shifts, 0.02 eV (1%) off. In r²SCAN, a cell of twice the area moved six shifts in three clean stacks by up to 0.04 eV (4% of a shift of 1 eV), and a 4 × 4 mesh of k-points by up to 0.01. A shift between two layers includes this model's interface dipole. Its error can only be judged from the band offsets, which have the functional's own error too. Over this study's defects the size checks average 0.02, 0.03 and 0.07 eV at charges 0, ±1 and ±2 (about 9, 3 and 6% of the initial-state changes), though far-reaching forms have none. At ±3 and ±4, where few have one, the correction for the defect's images averages 0.4 eV (25%). No higher charge has one, so those are the least sure. ", "conventions": "A shift is positive where the binding energy is higher, and counts from a layer's mean line in the clean stack: O 1s from that of the amorphous InGa₃Zn₂O₈ and O 1s from that of the amorphous HfO₂. A mean line is that of the layer's regular inner atoms, with their mean initial state and the mean screening of up to three of them. A shift's initial-state part is that of the core's Kohn–Sham level in the ground state, and its final-state part is the rest, which comes from how the hole is screened. Where both layers have an element, each atom's shift counts from the layer in which it lies. No shift between the two layers is given, since this model's interface dipole is probably far from a real stack's. Each binding energy is calculated as a difference from the same line in a gas, and put on an absolute scale by the measured Al 2p at 79.33 eV in Al(C₅H₇O₂)₃ (as given in Schaaf, Lawrence Berkeley Laboratory preprint LBL-4176, 1975, on an old scale that is probably about 0.2 eV low) and O 1s at 539.9 eV in H₂O (as given in Huang, J. Chem. Theory Comput., 20, 7990, 2024). A shift uses no measured value. The valence edge of amorphous InGa₃Zn₂O₈ is its bulk's, at the layer's middle in the clean stack, in each functional's own bands, and a crystal's includes spin–orbit coupling. Its distance from this cell's last filled level is our DFT code's, with r²SCAN's for PBEsol. A measurement from the Fermi level is higher by that level's height over the edge. An IAO charge is an atom's charge in our DFT code's intrinsic atomic orbitals, in HSE06, without the hole. Atoms keep their numbers in the clean stack. A depth counts from the plane that divides two layers, which an interface's own atoms can lie on either side of. Interface 1 is amorphous InGa₃Zn₂O₈ under amorphous HfO₂. Interface 2 is amorphous InGa₃Zn₂O₈ over amorphous HfO₂. Added atoms follow the last. A change is an atom's binding energy with the defect, less its own in the clean stack. Places in Å count from the defect's centre, with z across the layers.", "mean_lines_of_the_clean_stack": [{"line": "O 1s", "layer": "amorphous InGa₃Zn₂O₈", "inner_atoms": 45, "of_which_a_hole_counts_in_the_mean": 3, "shift_eV": "the zero", "O 1s binding energy from the valence edge of amorphous InGa₃Zn₂O₈, eV": {"HSE06": 528.02, "r²SCAN": 528.84, "PBEsol": 529.15}, "standard_deviation_of_their_initial_state_shifts_in_PBEsol_eV": 0.37, "slope_of_the_layer's_initial_state_shifts_along_z_in_PBEsol_eV_per_nm": 0.4, "part of the line that is screening by the other layers, in the continuum model, eV": -0.01}, {"line": "O 1s", "layer": "amorphous HfO₂", "inner_atoms": 43, "of_which_a_hole_counts_in_the_mean": 3, "shift_eV": "the zero", "standard_deviation_of_their_initial_state_shifts_in_PBEsol_eV": 0.21, "slope_of_the_layer's_initial_state_shifts_along_z_in_PBEsol_eV_per_nm": 0.06, "part of the line that is screening by the other layers, in the continuum model, eV": 0.01}], "the_same_atoms_in_the_clean_stack": [{"atom": "O76", "place": "1.3 Å into the amorphous InGa₃Zn₂O₈ from interface 1", "bonds_angstrom": {"Ga19": 1.82, "Zn55": 1.844, "Zn41": 1.935}, "bond_angles_degrees": [113, 118, 128], "iao_charge": -1.15, "O 1s shift, eV": {"HSE06": -1.07, "r²SCAN": -0.98, "PBEsol": -0.88}, "parts_of_PBEsol's_shift_eV": {"initial_state": -1.02, "final_state": 0.14}}, {"atom": "O195", "place": "0.8 Å into the amorphous InGa₃Zn₂O₈ from interface 1", "bonds_angstrom": {"Ga15": 1.998, "Ga2": 2.089, "Hf143": 2.255, "Hf144": 2.276}, "iao_charge": -0.8, "O 1s shift, eV": {"HSE06": -0.49, "r²SCAN": -0.47, "PBEsol": -0.42}, "parts_of_PBEsol's_shift_eV": {"initial_state": -0.32, "final_state": -0.1}}], "with_the_defect": [{"charge": "+1", "net_spin_moment_mu_B": 0, "Fermi levels at which our DFT code's HSE06 has it lowest of the charges that stayed at the defect, in eV over the valence edge of amorphous InGa₃Zn₂O₈ where that layer comes nearest, in a gap of 2.86 eV": [0.0, 2.86], "place": "1.4 Å into the amorphous InGa₃Zn₂O₈ from interface 1", "new_bonds_angstrom": {"O76–H262": 0.97, "O82–Al261": 1.93, "O182–Al261": 1.86, "O195–Al261": 1.94, "O218–Al261": 1.86, "O237–Al261": 1.8}, "broken_bonds_angstrom": {"Zn41–O76": 2.8}, "atoms_with_a_hole": [{"atom": "Al261", "which": "added", "place": "1.2 Å into the amorphous InGa₃Zn₂O₈ from interface 1", "bonds_angstrom": {"O237": 1.8, "O218": 1.858, "O182": 1.864, "O82": 1.925, "O195": 1.938}, "iao_charge": 1.19, "Al 2p binding energy from the valence edge of amorphous InGa₃Zn₂O₈, eV": {"HSE06": 71.84, "r²SCAN": 72.62, "PBEsol": 72.81}}, {"atom": "O76", "which": "bonded to the added H", "place": "1.5 Å into the amorphous InGa₃Zn₂O₈ from interface 1", "bonds_angstrom": {"H262": 0.972, "Ga19": 1.913, "Zn55": 1.916}, "bond_angles_degrees": [107, 119, 131], "iao_charge": -0.91, "O 1s shift, eV": {"HSE06": 1.15, "r²SCAN": 1.17, "PBEsol": 1.04}, "parts_of_PBEsol's_shift_eV": {"initial_state": 0.29, "final_state": 0.75}, "change_eV": {"HSE06": 2.22, "r²SCAN": 2.15, "PBEsol": 1.92}, "parts_of_PBEsol's_change_eV": {"initial_state": 1.31, "final_state": 0.61}}, {"atom": "O195", "which": "bonded to the added Al", "place": "0.9 Å into the amorphous InGa₃Zn₂O₈ from interface 1", "bonds_angstrom": {"Al261": 1.938, "Ga2": 2.101, "Hf143": 2.265, "Hf144": 2.283}, "iao_charge": -0.83, "O 1s shift, eV": {"HSE06": -0.23, "r²SCAN": -0.22, "PBEsol": -0.2}, "parts_of_PBEsol's_shift_eV": {"initial_state": -0.23, "final_state": 0.03}, "change_eV": {"HSE06": 0.26, "r²SCAN": 0.25, "PBEsol": 0.23}, "parts_of_PBEsol's_change_eV": {"initial_state": 0.09, "final_state": 0.14}}], "near_atoms_angstrom": {"H262": [1.59, 0.16, -0.19], "Al261": [-1.59, -0.16, 0.19], "O182": [-0.61, 0.45, 1.66], "O76": [1.59, 1.13, -0.15], "O195": [-0.62, -1.81, 0.49], "O218": [-1.37, -0.35, -1.64], "Zn55": [0.7, 2.01, 1.3], "O191": [2.41, -1.43, -0.31], "O82": [-2.59, 1.38, -0.4], "O250": [0.67, 1.02, -2.83], "O237": [-3.03, -0.76, 1.1], "Ga19": [2.15, 1.77, -1.87], "O84": [2.23, -0.21, 2.62], "Zn41": [3.37, -0.58, 1.17], "Ga20": [-2.99, 0.48, -2.27], "Hf144": [-2.44, -2.67, 1.57], "O212": [-2.76, -2.86, -0.61], "Zn60": [-3.3, 2.24, 1.18], "O251": [3.7, 0.67, -1.79]}, "PBEsol's initial-state changes of the near atoms' lines, with no hole, eV": {"O182 1s": 0.04, "O76 1s": 1.31, "O195 1s": 0.09, "O218 1s": 0.05, "Zn55 2p": 0.37, "O191 1s": 0.8, "O82 1s": 0.01, "O250 1s": 0.13, "O237 1s": -0.07, "Ga19 2p": 0.36, "O84 1s": 0.43, "Zn41 2p": 1.17, "Ga20 2p": 0.16, "Hf144 4f": 0.14, "O212 1s": 0.19, "Zn60 2p": 0.14, "O251 1s": 0.21}}], "agreement_of_the_functionals_on_the_changes": {"margin": 0.1, "all methods": {"on_each_atom's_sign": {"agree": 2, "disagree": 0}, "on_each_pair's_order": {"agree": 1, "disagree": 0}}, "r²SCAN against HSE06": {"on_each_atom's_sign": {"agree": 2, "disagree": 0}, "on_each_pair's_order": {"agree": 1, "disagree": 0}, "mean_difference": -0.04, "mean_absolute_difference_as_percent_of_the_mean_size": 3.2, "mean_absolute_difference_in_changes_between_atoms_as_percent_of_their_mean_size": 3.1}, "PBEsol against HSE06": {"on_each_atom's_sign": {"agree": 2, "disagree": 0}, "on_each_pair's_order": {"agree": 1, "disagree": 0}, "mean_difference": -0.165, "mean_absolute_difference_as_percent_of_the_mean_size": 13.3, "mean_absolute_difference_in_changes_between_atoms_as_percent_of_their_mean_size": 13.8}}, "median minutes for one hole on 32 CPUs, with each functional starting from the last one's orbitals": {"PBEsol": 13.2, "r²SCAN": 9.5, "HSE06": 97.5}, "run_times": ["single points of the ground state in VASP, in PBEsol, then r²SCAN, then HSE06, 2 runs (260 to 261 atoms): 6,426 to 9,254 s each on 32 vCPUs (AMD EPYC).", "single points with a core hole in VASP, in PBEsol, then r²SCAN, then HSE06, 11 runs (260 to 261 atoms): 4,434 to 9,858 s each on 32 vCPUs (AMD EPYC, Intel Xeon)."]}